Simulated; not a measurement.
{"formula": "Li5CoF8", "space_group": "Cmmm", "property": "refractive index and optical absorption", "method": {"name": "r²SCAN+U by independent particles, moved to HSE06's gap, without excitons, local fields, phonons or spin–orbit coupling", "program": "dft"}, "notes": ["The onsets share the error of HSE06's gap. In our tests on eight compounds of Cr, Fe, Co or Ni without moments, HSE06's gap was always wider than the measured one, by 0.5 to 2.3 eV, about as much as it lay above plain r²SCAN's.", "Coordinates of k are in the reciprocal axes of the conventional cell.", "The remaining notes are on the crystal's structure and ground state.", "In a compound of low-spin Fe, Co or Ni without moments, the gap in r²SCAN+U can be too wide as well as too narrow."], "caution": "Some of these results are doubtful; see the notes after them.", "structure": {"cell": {"a": 5.677, "b": 8.097, "c": 5.759}, "sites": [["Li", "2a", 0, 0, 0], ["Li", "8m", 0.25, 0.25, 0.2304], ["Co", "2d", 0, 0, 0.5], ["F", "4i", 0, 0.2364, 0], ["F", "4j", 0, 0.2274, 0.5], ["F", "8o", 0.2229, 0, 0.2688]], "relaxed_in": "r²SCAN+U (U = 2.3 eV on Co)", "starting_structure": "a calculated one, made by putting other elements into a structure from the Materials Project or the Crystallography Open Database and relaxing it with the learned potential PET-OMat"}, "values": {"refractive_index_at_long_wavelengths": 1.47, "electronic_permittivity": 2.15, "refractive_index_at_589_nm": 1.48, "refractive_index_at_589_nm_by_polarisation": {"along a": 1.47, "along b": 1.47, "along c": 1.49}, "birefringence_at_long_wavelengths": 0.02, "birefringence_at_589_nm": 0.021, "abbe_number": 56, "onset_of_direct_absorption_at_1_per_μm_eV": 5.53, "onset_above_band_gap_eV": 0.07, "onset_of_direct_absorption_at_10_per_μm_eV": 6.7, "direct_absorption_at_589_nm_per_μm": 0, "efficiency_of_an_ideal_solar_cell_0.5_μm_thick_by_direct_absorption_percent": 0.0}, "ground_state": {"method": "r²SCAN+U", "program": "dft", "energy_above_hull_meV_per_atom": 30, "magnetic_order": "none"}, "notes_on_the_results": {"notes": ["The shift to HSE06's gap, of 1.60 eV, is probably set by d or f levels. It would then be false for the other transitions, and this spectrum far from the real one.", "Every transition is moved up by 1.60 eV, which makes the least direct gap 5.51 eV, as in HSE06. The band gap in HSE06 is 5.46 eV, and without phonons nothing is absorbed between the two.", "The transition across r²SCAN+U's least direct gap, at the zone-boundary point k = (0.5, 0.5, 0.5), is forbidden or nearly so: its Kane energy 2|p|²/m is under 0.01 eV. The first transition at that point whose mean Kane energy is 1 eV or more lies 2.26 eV higher.", "Some polarisation reaches 1 per μm at 5.52 eV, but from 5.90 to 6.56 eV none does, and only at 6.61 eV do they all. By axis, it is first reached at 5.52 eV along a, 5.53 eV along b and 6.61 eV along c. In between, the strongest absorption falls back to 0.00 per μm, at 6.18 eV.", "Up to 13 eV, the mean ε₂, smoothed by 0.1 eV, has peaks of 1.4 at 7.2 eV, 3.8 at 8.0 eV and 2.2 at 9.2 eV.", "A weaker band lies below the main absorption, and the onset at 1 per μm may be either's.", "If this gap lies between the filled and the empty d levels of Co, HSE06 may overstate it, since in pyrite it sets such levels over 1 eV farther apart than GW does (Zhang and Jiang, 2021, Front. Chem. 9, 747972). The onsets would then be too high, and the index too low."], "on_the_method": {"known_error": "In our test on pyrite, in which so large a shift was set by d levels, this method put the edge of absorption over 1 eV too high."}}, "run_times": {"this_property": ["HSE06 single point with band energies (14 atoms, 48 k-points, bands at 5 k-points): 15 s on 16 vCPUs (Intel Xeon).", "r²SCAN+U single point with independent-particle optics (14 atoms, 300 k-points, 150-point k-mesh for the optics, 83 bands, k·p interpolation between the k-points): 57 s on 4 vCPUs (Intel Xeon).", "r²SCAN+U single point with independent-particle optics (14 atoms, 300 k-points, 1 k-point for the optics, 27 empty bands): 28 s on 4 vCPUs (Intel Xeon).", "Together these used 9.7 vCPU-minutes."]}}